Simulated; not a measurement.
{"formula": "ScHf2Ti3", "space_group": "P-62m", "property": "relaxed structure and formation energy", "method": {"name": "r²SCAN", "program": "dft", "known_error": "On alloys and other crystals with few anions or none in our tests, it missed measured formation enthalpies by 0.05 eV per atom and volumes by 1.5% on average. Its competing phases and elements may have used any of our builds. Put on one zero, their energies agreed within 0.13 meV per atom in nine of ten, but about one magnetic run in fifty ended in another state."}, "notes": ["A learned potential took the relaxation's first steps, and DFT finished it. No distortion of lower symmetry was looked for, except any that an order of spins or orbitals brings, so the crystal may be unstable against one.", "The values with spin–orbit coupling rest on a further run, with no atom moved and the spins started along c. All the others leave it out.", "The hull is built from a list of measured and predicted phases of these elements, in the same method. Most of those were relaxed by a learned potential and then loosely by DFT, which in a few left the potential's cell as it was.", "In our tests the cohesive energies of 22 transition metals missed by 0.4 eV per atom on average, and a compound carries its elements' errors in proportion.", "The states at the Fermi level are averaged over about 0.1 eV.", "The formation energy is relative to hcp Sc (ferromagnetic in r²SCAN, unlike the real metal; the moments lower that metal by about 40 meV per Sc atom), hcp Hf and ω-Ti (lower in r²SCAN than its usual form).", "Our list of phases has no other structure of this formula, so none was compared."], "caution": "Some of these results are doubtful; see the notes after them.", "values": {"formation_energy_eV_per_atom": 0.071, "energy_above_hull_meV_per_atom": 84, "cohesive_energy_eV_per_atom": 5.06, "band_gap_eV": 0.0, "states_at_fermi_level_per_eV_per_atom": 0.69, "unenhanced_sommerfeld_coefficient_mJ_per_K2_per_mol_of_atoms": 1.62, "density_g_per_cm3": 7.52, "volume_Å3_per_atom": 20.07, "magnetic_order": "ferrimagnetic", "kind_of_order_is_decided_in_this_method": false, "net_moment_μB_per_formula_unit": 0.02, "formation_energy_with_spin_orbit_eV_per_atom": 0.065, "band_gap_with_spin_orbit_eV": 0.0, "states_at_fermi_level_with_spin_orbit_per_eV_per_atom": 0.67, "dimensions_of_bonding": 3, "is_polar": false, "nearest_neighbours_Å": {"Hf–Ti": 2.99, "Sc–Ti": 3.02}, "neighbours": {"Sc": "6 Ti at 3.02 Å and 6 Hf at 3.10 Å [anticuboctahedron]", "Hf": "6 Ti at 2.99 Å, 3 Sc at 3.10 Å and 3 Hf at 3.10 Å [anticuboctahedron]", "Ti": "4 Hf at 2.99 Å, 2 Sc at 3.02 Å and 6 Ti (4 at 3.07 and 2 at 3.17 Å) [anticuboctahedron]"}, "lowest_mixture_of_other_formulas": [{"formula": "HfTi2", "space_group": "P6/mmm", "share_of_atoms": 0.75, "formation_energy_eV_per_atom": -0.017, "structure_is_from": "OQMD"}, {"formula": "Sc", "share_of_atoms": 0.15}, {"formula": "ScHf5", "space_group": "P-62m", "share_of_atoms": 0.1, "formation_energy_eV_per_atom": -0.006, "structure_is_from": "the Materials Project"}], "energy_above_that_mixture_meV_per_atom": 84}, "structure": {"cell": {"a": 5.372, "c": 4.817}, "sites": [["Sc", "1a", 0, 0, 0], ["Hf", "2c", "1/3", "2/3", 0], ["Ti", "3g", 0.3402, 0, 0.5]], "relaxed_in": "r²SCAN", "before_relaxation": {"source": "a calculated one from the Open Quantum Materials Database", "space_group": "P-62m", "cell": {"a": 5.352, "c": 4.797}, "sites": [["Sc", "1a", 0, 0, 0], ["Hf", "2c", "1/3", "2/3", 0], ["Ti", "3g", 0.341, 0, 0.5]]}}, "notes_on_the_results": {"notes": ["The magnetic order is undecided, since the lowest states are too close to rank with confidence. DFT often gives a metal weak moments that the real one lacks, so this one's may not be real."]}, "run_times": {"relaxation_and_ground_state": ["The learned potential PET-MAD, first guess at the structure, which DFT may not use (6 atoms): 22 s on 4 vCPUs (Intel Xeon).", "r²SCAN single point, 14 runs: from 6 s (6 atoms, 392 k-points, light settings) to 99 s (6 atoms, 720 k-points, spin-polarised) on 4 vCPUs (AMD EPYC), summing to 5.9 min.", "r²SCAN single point, 3 runs (spin-polarised): from 16 s (12 atoms, 192 k-points, light settings) to 32 s (6 atoms, 810 k-points) on 16 vCPUs (AMD EPYC), summing to 77 s.", "r²SCAN relaxation (6 atoms, 392 k-points, 5 steps): 11 s on 4 vCPUs (AMD EPYC).", "r²SCAN relaxation, 2 runs (6 atoms, spin-polarised): 28 s (720 k-points, 4 steps) and 47 s (392 k-points, 5 steps) on 16 vCPUs.", "r²SCAN single point with band energies (6 atoms, 810 k-points, bands at 344 k-points, spin-polarised): 37 s on 16 vCPUs (AMD EPYC).", "r²SCAN single point with density of states (6 atoms, 6×6×6 k-mesh, 12×12×12 k-mesh for the density of states, spin-polarised): 20 s on 16 vCPUs (AMD EPYC).", "r²SCAN+SOC single point with density of states (6 atoms, 6×6×6 k-mesh, 12×12×12 k-mesh for the density of states): 58 s on 16 vCPUs (AMD EPYC).", "Together these used 97 vCPU-minutes."]}}